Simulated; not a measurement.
{"formula": "WCrP", "space_group": "Pnma", "property": "Bader charges", "method": {"name": "r²SCAN, with Bader's analysis of the density", "program": "our DFT code", "known_error": "In our tests on over 100 crystals, our DFT code's and VASP's mean charges of an element differed by 0.01 e in the median, and by about 0.3 e at most, in perchlorates, where our DFT code's match a calculation with all the electrons."}, "notes": ["A Bader charge is not an oxidation state: in a salt it's usually smaller, and in an alloy it also counts how the atoms share the space.", "Our own script averages the atoms' charges, and gives any maximum of the density on a bond between two like atoms of a non-metal or metalloid to those atoms.", "Electrons between the atoms, as in an electride, count as an atom's unless the density has a maximum there.", "The values leave out spin–orbit coupling.", "The remaining notes are on the crystal's structure and ground state.", "r²SCAN puts the magnetic metals Cr, Fe and Co too low in energy beside many of their compounds, so one that has been made can seem unstable, most of all where that element is among its competing phases.", "r²SCAN can give a metal moments that are too large, or that the real one lacks, and can choose the wrong order."], "caution": "The crystal's structure or ground state is in some doubt; see the notes after the results.", "structure": {"cell": {"a": 6.241, "b": 3.409, "c": 7.207}, "sites": [["W", "4c", 0.0284, 0.25, 0.1609], ["Cr", "4c", 0.1437, 0.25, 0.5594], ["P", "4c", 0.2711, 0.25, 0.8636]], "relaxed_in": "r²SCAN", "starting_structure": "a calculated one from the Alexandria database"}, "values": {"mean_charges_e": {"W": 0.69, "Cr": 0.67, "P": -1.36}, "mean_basin_volumes_Å3": {"W": 14.4, "Cr": 9.4, "P": 14.5}}, "ground_state": {"method": "r²SCAN", "program": "our DFT code", "energy_above_hull_meV_per_atom": 136, "magnetic_order": "antiferromagnetic"}, "notes_on_the_results": {"notes": ["The remaining notes are on the crystal's structure and ground state.", "In its magnetic order, a distortion shifts atoms by up to 0.03 Å, which is averaged out in the structure that is given."]}, "run_times": {"this_property": ["Our DFT code, r²SCAN single point with Bader charges (24 atoms, 288 k-points, spin-polarised): 2.7 min on 16 vCPUs (Intel Xeon)."]}}